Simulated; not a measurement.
{"formula": "Y2Te3", "space_group": "C2/c", "property": "spin–orbit splittings at the band edges", "method": {"name": "r²SCAN with spin–orbit coupling", "program": "dft", "known_error": "In our tests on 11 semiconductors with no atom heavier than tellurium, r²SCAN's split-off energies were typically 5% under the measured ones (in Carrier and Wei, arXiv:cond-mat/0403409), while its gaps are usually too narrow, and its spin splittings have had only one test against measurement (Sakano et al., arXiv:1205.3005)."}, "notes": ["The bands, and so the gap, were made self-consistent with spin–orbit coupling, with no atom moved.", "The crystal has an inversion, which with time reversal keeps every level twofold, so no band's spins are split.", "Coordinates of k are in the reciprocal axes of the conventional cell.", "The remaining notes are on the crystal's structure and ground state.", "Without spin–orbit coupling, a narrow gap in r²SCAN+rVV10 of a compound of Sb, Te, Hg or Tl can be too wide as well as too narrow.", "With spin–orbit coupling a gap in r²SCAN+rVV10 is usually too narrow, so it needn't be nearer the real one than the gap without."], "caution": "The crystal's structure or ground state is in some doubt; see the notes after the results.", "structure": {"cell": {"a": 7.557, "b": 12.983, "c": 7.489, "beta": 109.49}, "sites": [["Y", "4e", 0, 0.2482, 0.25], ["Y", "4e", 0, 0.5853, 0.25], ["Te", "4c", 0.25, 0.25, 0], ["Te", "8f", 0.2464, 0.4162, 0.4998]], "relaxed_in": "r²SCAN+rVV10", "starting_structure": "a calculated one from the Alexandria database"}, "values": {"r²SCAN_gap_without_the_coupling_eV": 0.87, "r²SCAN_gap_with_the_coupling_eV": 0.6, "valence_top_at": "Γ", "conduction_bottom_at": "zone-boundary point k = (0, 1, 0)", "valence_spin_splitting_meV": 0, "valence_spin_splitting_coefficient_α_eV_Å": 0, "conduction_spin_splitting_meV": 0, "conduction_spin_splitting_coefficient_α_eV_Å": 0}, "ground_state": {"method": "r²SCAN+rVV10", "program": "dft", "energy_above_hull_meV_per_atom": 31, "magnetic_order": "none"}, "notes_on_the_results": {"notes": ["Without the coupling, the valence edge at Γ has three levels within 63 meV. With it, the second pair of levels there lies 36 meV lower than the first, and the third 781 meV lower. The closest fit to one threefold level has a split-off energy of 762 meV. That doesn't count as a value, since without the coupling another level lies 547 meV lower, and the coupling here may be strong enough to mingle the two.", "Without the coupling, the conduction edge isn't a threefold level that lies clear of the other bands, so it gets no split-off energy.", "The remaining notes are on the crystal's structure and ground state.", "The crystal lies 31 meV per atom above another structure of this formula, one from the Materials Project in space group Fddd."]}, "run_times": {"this_property": ["r²SCAN single point, 2 runs (10 atoms): 5 s (3×3×3 k-mesh) and 12 s (5×5×5 k-mesh) on 4 vCPUs (Intel Xeon).", "r²SCAN single point with band energies (10 atoms, 80 k-points, bands at 137 k-points): 11 s on 16 vCPUs (Intel Xeon).", "r²SCAN single point with band energies (10 atoms, 80 k-points, bands at 30 k-points): 14 s on 4 vCPUs (Intel Xeon).", "r²SCAN+SOC single point with band energies (10 atoms, 48 k-points, with a search for the band edges over many further k-points): 9 s on 16 vCPUs (AMD EPYC).", "Together these used 7.4 vCPU-minutes."]}}